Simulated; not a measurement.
{"formula": "SrTeSe2", "space_group": "Pm", "property": "point defect", "of": {"defect": "Sb on Se's site", "site": ["Se", "2c", -0.0094, 0.25, 0.6492]}, "method": {"name": "HSE06 supercell at one k-point, with the atoms held where r²SCAN+rVV10 left them after a search in PBEsol, and corrected for its size", "program": "VASP 6.6.1, with our DFT code for the band gap and the permittivities, and pydefect 0.10.1 for the correction"}, "notes": ["Only the nearest neighbours are listed, so longer bonds may be left out.", "The remaining notes are on the crystal's structure and ground state.", "Without spin–orbit coupling, a narrow gap in r²SCAN+rVV10 of a compound of Sb, Te, Hg or Tl can be too wide as well as too narrow.", "With spin–orbit coupling a gap in r²SCAN+rVV10 is usually too narrow, so it needn't be nearer the real one than the gap without."], "caution": "Some of these results are doubtful; see the notes after them.", "values": {"host_band_gap_eV": 0.94, "stable_charges": [0, -1], "transition_levels": [{"charges": "0/-1", "above_valence_band_eV": null, "below_conduction_band_eV": null}]}, "structure": {"cell": {"a": 4.434, "b": 7.746, "c": 7.077, "beta": 92.34}, "sites": [["Sr", "1a", 0, 0, 0], ["Sr", "1b", 0.0126, 0.5, 0.3013], ["Te", "1a", 0.2559, 0, 0.4734], ["Te", "1b", 0.3258, 0.5, 0.8731], ["Se", "2c", -0.0094, 0.25, 0.6492], ["Se", "2c", 0.5133, 0.2546, 0.1405]], "relaxed_in": "r²SCAN+rVV10", "starting_structure": "a calculated one from the Alexandria database"}, "ground_state": {"method": "r²SCAN+rVV10", "program": "our DFT code", "energy_above_hull_meV_per_atom": 56, "magnetic_order": "none"}, "notes_on_the_results": {"notes": ["Charges from +1 to −1 were calculated, in a supercell of 48 atoms whose images lie 11.5 Å apart. There, at one mean-value k-point, away from Γ, VASP relaxed ten defect structures with PBEsol, and then, with r²SCAN+rVV10, the best at each charge that the defect held. A relaxation stops, often at its first step in the second functional, once it is predicted to gain under 4 meV more in the first or 8 meV in the second, and that gain is counted. One that runs out of steps may have up to 50 meV left. The size correction (after Kumagai and Oba) uses a static permittivity of 9 to 41 by axis. Of two sites it is on the one that is lowest at a charge of −1, by 0.97 eV in PBEsol. Its other charges were started only there, and on another site its levels may differ.", "VASP then ran HSE06 on two of the defect's structures and on the perfect cell, with the atoms held. Those are the states that were stable in r²SCAN or might become so, and the hybrid hasn't tested any other charge. The valence-band top is the perfect cell's highest level, moved by r²SCAN's step from its k-point to the true top, and the gap of 0.9 eV is HSE06's by our DFT code. These values leave out spin–orbit coupling, which narrows the ground state's gap by 0.12 eV.", "A carrier is widely spread in the hybrid. In so small a cell its exchange with itself and the size correction then make its level too deep, so that isn't settled. In our tests such acceptors came out 0.15 to 0.35 eV deeper than measured.", "As the Fermi level rises through the gap, the defect's charge goes from 0 to −1. (0/−1) isn't settled, and came out 0.30 eV above the valence-band top and 0.64 eV below the conduction-band bottom. No positive state was found to be stable in the gap.", "Counting from the valence-band top, the study from r²SCAN+rVV10's energies, in the same gap, has (0/−1) not settled.", "At a charge of −1, it has 2 Te at 2.83 Å and 2 Sr at 3.29 to 3.32 Å, where Se had 2 Te at 2.61 to 2.88 Å and 2 Sr at 3.14 Å, and lies 0.5 Å off the site. At a charge of 0, with one unpaired electron and 54% of the atoms' spin on one Sb, two Te and one Se, it has 2 Te at 2.84 Å and 2 Sr at 3.34 Å, where Se had 2 Te at 2.61 to 2.88 Å and 2 Sr at 3.14 Å, and lies 0.5 Å off the site.", "At a charge of 0 a carrier has a wide orbital, which in so small a cell gains up to 0.09 eV too much by exchange with itself, so it may be bound that much less. At a charge of 0 the structure wasn't relaxed in the hybrid, and may spread the hole too far in so polar a crystal, so its level may be deeper."], "on_the_method": {"known_error": "Only two deep acceptors' levels were checked, which were 0.06 and 0.13 eV deeper than measured."}}, "run_times": {"this_property": ["Our DFT code, r²SCAN single point, 2 runs (8 atoms): 14 s (45 k-points) and 21 s (168 k-points) on 4 vCPUs (AMD EPYC).", "Our DFT code, r²SCAN single point with band energies (8 atoms, 90 k-points, bands at 176 k-points): 17 s on 16 vCPUs (AMD EPYC).", "Our DFT code, r²SCAN single point with band energies, 2 runs (8 atoms, 90 k-points): 19 s (bands at 20 k-points) and 25 s (bands at 30 k-points) on 4 vCPUs (AMD EPYC).", "Our DFT code, HSE06 single point with band energies (8 atoms, 72 k-points, bands at 4 k-points): 2.3 min on 16 vCPUs (AMD EPYC).", "Our DFT code, r²SCAN single point with band energies (8 atoms, 84 k-points, bands at 4 k-points): 17 s on 4 vCPUs (Intel Xeon).", "Our DFT code, r²SCAN DFPT Γ-point phonons, permittivity and Born charges with their ground state (8 atoms, 90 k-points, 420-point k-mesh for the density and further k-points of its own for the field's response): 90 s on 16 vCPUs (AMD EPYC).", "pydefect, finite-size charge corrections, 11 runs: 2 to 3 s each on 4 vCPUs (AMD EPYC), summing to 25 s.", "Its runs, timed or not, include those on the perfect crystal, and the semilocal search for the defect's structures."]}}